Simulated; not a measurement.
{"formula": "KPmIn2I6", "space_group": "R3", "property": "refractive index and optical absorption", "method": {"name": "r²SCAN+rVV10 by independent particles, moved to HSE06's gap, without excitons, local fields, phonons or spin–orbit coupling", "program": "our DFT code", "known_error": "We have no test with 4f electrons held in the core, and in our tests on 54 other crystals with direct gaps over 1.2 eV, it missed the refractive index measured below the gap by 3% on average."}, "notes": ["If p, d or f levels of I form a band edge, spin–orbit coupling mixes them, which can shrink the spread between polarisations. The 4f electrons of Pm are held in the core, so every transition from or to them is missing, and the real crystal can absorb light below these onsets.", "The onsets share the error of HSE06's gap. In our tests on six semiconductors with 4f electrons in the core, HSE06's gap was narrower than the measured one, mostly an edge of absorption, by 0.35 eV on average and by up to 0.6.", "The remaining notes are on the crystal's structure and ground state.", "Pm is calculated as trivalent, with its 4f electrons held in the core, so their moment and levels are left out. Its PAW file is pslibrary's, regenerated with an added f projector that was set by agreement with VASP.", "The gap in r²SCAN+rVV10 is usually too narrow, but the 4f levels that are left out, above all Pr's and Tb's, can really lie inside a wide gap, and make the real one narrower still.", "The ground state's values with spin–orbit coupling are our DFT code's without it, plus the changes that VASP finds in r²SCAN, since our DFT code can't add it with our PAW files that hold 4f electrons in the core."], "caution": "Some of these results are doubtful; see the notes after them.", "structure": {"cell": {"a": 8.624, "c": 21.13}, "sites": [["K", "3a", 0, 0, 0], ["Pm", "3a", 0, 0, 0.4855], ["In", "3a", 0, 0, 0.2787], ["In", "3a", 0, 0, 0.7959], ["I", "9b", 0.0101, 0.3926, 0.2301], ["I", "9b", 0.0487, 0.6609, 0.0595]], "relaxed_in": "r²SCAN+rVV10", "starting_structure": "a calculated one from the Alexandria database"}, "values": {"refractive_index_at_long_wavelengths": 2.13, "electronic_permittivity": 4.55, "refractive_index_at_589_nm": 2.28, "refractive_index_at_589_nm_by_polarisation": {"across c": 2.31, "along c": 2.22}, "birefringence_at_long_wavelengths": 0.056, "birefringence_at_589_nm": 0.087, "abbe_number": 9.3, "onset_of_direct_absorption_at_1_per_μm_eV": 3.13, "onset_above_band_gap_eV": 0.1, "onset_of_direct_absorption_at_10_per_μm_eV": 3.34, "direct_absorption_at_589_nm_per_μm": 0, "efficiency_of_an_ideal_solar_cell_0.5_μm_thick_by_direct_absorption_percent": 3.1}, "ground_state": {"method": "r²SCAN+rVV10", "program": "our DFT code", "energy_above_hull_meV_per_atom": 67, "magnetic_order_without_4f_moments": "none"}, "notes_on_the_results": {"notes": ["Every transition is moved up by 0.46 eV, which makes the least direct gap 3.11 eV, as in HSE06. The band gap in HSE06 is 3.03 eV, and without phonons nothing is absorbed between the two.", "The transition across r²SCAN+rVV10's least direct gap, at Γ, is allowed: its Kane energy 2|p|²/m is 1.18 eV, as a mean over polarisations (1.8 across c and 0.00 along c). That is summed over the 2 transitions within about 0.03 eV of the lowest.", "Some polarisation reaches 1 per μm at 3.12 eV, and at 3.30 eV all of them do, a spread of 0.19 eV. By axis, it is first reached at 3.12 eV across c and 3.30 eV along c.", "Up to 10 eV, the mean ε₂, smoothed by 0.1 eV, has peaks of 4.1 at 3.5 eV, 5.8 at 4.6 eV, 7.9 at 5.3 eV and 5.7 at 6.5 eV.", "Sunlight (AM1.5G) offers 1.7 mA/cm² above the band gap of 3.03 eV, of which a film 500 nm thick on a mirror, with no reflection at its front, absorbs 1.2 by direct transitions. With only the radiative loss of a perfect absorber with that gap, a film's efficiency would be 3.1%.", "Spin–orbit coupling, which is left out, narrows the least direct gap by an estimated 0.08 eV, and may move the onsets by as much.", "The remaining notes are on the crystal's structure and ground state.", "The crystal's relaxation moved far from the starting structure."]}, "run_times": {"this_property": ["Our DFT code, HSE06 single point with band energies (10 atoms, 3×3×3 k-mesh, bands at 3 k-points): 2.5 min on 16 vCPUs (Intel Xeon).", "Our DFT code, r²SCAN+rVV10 single point with independent-particle optics (10 atoms, 50 k-points, 154 bands, k·p interpolation between the k-points): 2.0 min on 4 vCPUs (Intel Xeon).", "Our DFT code, r²SCAN+rVV10 single point with independent-particle optics (10 atoms, 50 k-points, 1 k-point for the optics, 34 empty bands): 81 s on 4 vCPUs (Intel Xeon).", "Together these used 54 vCPU-minutes."]}}